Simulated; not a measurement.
{"formula": "Y3Fe4CmO12", "space_group": "Pm", "property": "Bader charges", "method": {"name": "r²SCAN+U (U = 2.5 eV on Fe), with Bader's analysis of the density", "program": "our DFT code", "known_error": "In our tests on over 100 crystals, our DFT code's and VASP's mean charges of an element differed by 0.01 e in the median, and by about 0.3 e at most, in perchlorates, where our DFT code's match a calculation with all the electrons."}, "notes": ["A Bader charge is not an oxidation state: in a salt it's usually smaller, and in an alloy it also counts how the atoms share the space.", "Our own script averages the atoms' charges, and gives any maximum of the density on a bond between two like atoms of a non-metal or metalloid to those atoms.", "The values leave out spin–orbit coupling.", "The remaining notes are on the crystal's structure and ground state.", "Nearly all the compounds of Cm from which the hull is built are copies of like elements' compounds, so a missing competing phase is likelier than usual.", "In our tests on oxides, the gap in r²SCAN with a U missed measured ones by 0.5 eV on average, and was about as often too wide as too narrow.", "With spin–orbit coupling a gap in r²SCAN+U is usually too narrow, so it needn't be nearer the real one than the gap without.", "r²SCAN+U can choose the wrong magnetic order, or give one to a crystal that really has none."], "caution": "The crystal's structure or ground state is in some doubt; see the notes after the results.", "structure": {"cell": {"a": 5.318, "b": 7.663, "c": 5.613, "beta": 89.92}, "sites": [["Y", "1a", 0, 0, 0], ["Y", "1a", 0.4638, 0, 0.5036], ["Y", "1b", 0.5004, 0.5, 0.6369], ["Fe", "2c", 0.4819, 0.2474, 0.0697], ["Fe", "2c", 0.9808, 0.2482, 0.5684], ["Cm", "1b", 0.9648, 0.5, 0.1317], ["O", "1a", 0.5952, 0, 0.1127], ["O", "1a", 0.8696, 0, 0.6089], ["O", "1b", 0.0927, 0.5, 0.5407], ["O", "1b", 0.3853, 0.5, 0.0305], ["O", "2c", 0.1754, 0.1908, 0.2662], ["O", "2c", 0.2844, 0.1906, 0.7685], ["O", "2c", 0.6714, 0.3046, 0.377], ["O", "2c", 0.783, 0.3012, 0.8682]], "relaxed_in": "r²SCAN+U (U = 2.5 eV on Fe)", "starting_structure": "a guess, made by putting other elements into another crystal's structure, with its cell estimated from like compounds, by learned potentials and a fit to DFT's volumes"}, "values": {"mean_charges_e": {"Y": 2.24, "Fe": 1.89, "Cm": 2.12, "O": -1.37}, "mean_basin_volumes_Å3": {"Y": 12.1, "Fe": 7.4, "Cm": 16.0, "O": 12.2}}, "ground_state": {"method": "r²SCAN+U", "program": "our DFT code", "energy_above_hull_meV_per_atom": 3, "magnetic_order": "ferrimagnetic", "kind_of_order_is_decided_in_this_method": false}, "notes_on_the_results": {"notes": ["The remaining notes are on the crystal's structure and ground state.", "The magnetic order is undecided, since most of the net moment is that of Cm spins, alone or in chains or layers, on which the other spins' couplings largely cancel, and no order was obtained that differs only in that these alternate."]}, "run_times": {"this_property": ["Our DFT code, r²SCAN+U single point with Bader charges (20 atoms, 180 k-points, spin-polarised): 3.6 min on 16 vCPUs (Intel Xeon)."]}}